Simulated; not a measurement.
{"property": "adsorption energy", "adsorbate": "O2", "adsorbate_name": "oxygen", "adsorbate_formula": "O2", "surface": "bare RuAl(110)", "series": ["Adsorption of light diatomic gases on bare RuAl(110), changing the molecule", "Adsorption of oxidants on bare RuAl(110), changing the oxidant", "Adsorption of O2 on bare silicides and aluminides, changing the compound"], "definition": "The energy of the slab with one adsorbate, less those of the relaxed clean slab and the free adsorbate, so that a negative one means binding. It has no zero-point, thermal or spin–orbit term.", "method": "Plane-wave PAW DFT, with a dipole correction and Gaussian smearing of 0.2 eV, extrapolated to none. r²SCAN+rVV10 relaxed the slabs at a cutoff of 570 eV with a shifted 2×2 mesh, and their energies are single points with a Γ-centred 3×3 mesh. rev-vdW-DF2, vdW-DF2 and RPBE each relaxed the lowest structure and its references again, with no search of its own (so a looser form may be lower in it) and with the slab scaled to its own lattice, at 510 eV (570 for vdW-DF2). The free adsorbate is in a box, at Γ with 0.01 eV of smearing. The DFT code's cutoffs are the middle of a smooth edge, and its single points have its search for lower electronic states. Its runs with the adsorbate are spin-polarised, with a free moment.", "slab": "The slab was cut from the bulk crystal, with 4 atomic layers. The lowest 2 are held at the bulk's places. Its cell has 32 Ru and 32 Al, and one adsorbate on one side, which is 1.00 per nm².", "search": "The learned potential PET-MAD with D3 and another learned potential proposed poses from 208 starts and 24 further moves. DFT took a few steps in 15 trials, and went on to relax 3. The search was for the whole molecule, and didn't look for its reactions, whose products may lie much lower. Starts were put in contact, so a barrier may lie between the gas and a structure here.", "known_errors": "Against 21 measured energies of atoms, CH₃, CO and NO on late transition metals, most at a higher coverage than ours, r²SCAN+rVV10 failed our check. It missed them by 0.55 eV on average (23% of their mean), always binding too strongly, and changes between like cases by 0.14 eV (38%). The other methods' errors in the energies were 20% in rev-vdW-DF2, 8% in vdW-DF2 and 8% in RPBE. For CO and NO alone r²SCAN+rVV10's error was 51%, and it put CO on another site on 4 of 5 metals where it is measured on top. Against the RPA on its own structures, on Cu, Ru, Mo and TiN, r²SCAN+rVV10 bound molecules more strongly by 0.42 eV on average (44%, in 38 cases), and atoms and radicals by 0.45 eV (12%, in 17). rev-vdW-DF2 did so by 21% and 13%. In 70 random cases, two searches that were at least as thorough as this one differed by over 0.05 eV in five (by up to 1.2 eV, or about 50%), and in a sixth only one of them found a minimum with the molecule whole. So a lower structure is missed in a few per cent or more. In 25 cases, 1.3 to 2 times the area moved the energy by 0.02 eV on average (1%), and 0.19 at most. On ten metallic faces two more held layers moved CO's and O's energies by 0.06 eV on average (2%), and by 0.13 at most.", "notes": ["Relaxed again without the adsorbate, the slab ended magnetic, and 0.08 eV below its first state in r²SCAN+rVV10, and the energies count from that lower one."], "adsorption_energy_eV": {"r²SCAN+rVV10": -2.13, "rev-vdW-DF2": -2.28, "vdW-DF2": -2.08, "RPBE": -1.61}, "agreement": "The 4 functionals agree on the sign. They span 0.67 eV, or 31% of r²SCAN+rVV10's value.", "lower_product_from_another_start": {"about": "So in r²SCAN+rVV10 the whole adsorbate is at best metastable. The barrier to this wasn't calculated and may be high, and other products may lie lower.", "binding": "It is split into 2 × O (bonded to the surface's Al and Ru). Within the adsorbate 1 O–O bond opened.", "energy_from_the_same_zero_eV": {"r²SCAN+rVV10": -6.52, "rev-vdW-DF2": -6.3, "vdW-DF2": -6.49, "RPBE": -5.33}}, "log10_of_the_desorption_rate_per_s": {"about": "Only an estimate, which takes the binding energy for the barrier. Its prefactor of 1e15 per second is assumed, and could be off by two or three powers of ten. Each 0.1 eV of error in the energy is about another, and r²SCAN+rVV10 mostly binds too strongly, so the true rate is probably higher, and may lie outside the range. A reaction may come first.", "150 °C": {"r²SCAN+rVV10": -10, "range_over_the_functionals": [-12, -4]}, "300 °C": {"r²SCAN+rVV10": -4, "range_over_the_functionals": [-5, 1]}}, "in_r²SCAN+rVV10": {"geometry": {"about": "A bond here is a distance within 0.4 Å of the sum of two covalent radii, or 0.3 Å with H.", "binding": "2 of its O are each bonded to 1 Ru of the surface.", "bonds_to_the_surface": {"adsorbate O to surface Ru": {"ang": [1.93, 1.93], "bond_index_ICOBI": [0.61, 0.61]}}, "height_of_its_lowest_O_over_the_outermost_Al_and_Ru_ang": 1.94, "its_most_changed_bonds_free_and_adsorbed_ang": {"O–O": [[1.205, 1.383]]}, "largest_move_in_the_slab_but_for_H_ang": {"Ru": 0.18}, "shortest_distance_to_its_periodic_images_ang": 9.57}, "parts_of_the_energy_eV": {"straining_the_slab": 0.26, "straining_the_adsorbate": 0.83, "joining_the_two_in_those_shapes": -3.22}, "rVV10's_term_within_the_whole_eV": -0.15, "bader_charges_e": {"net_on_the_adsorbate's_atoms": -0.8, "at_its_closest_bonds_before_and_after": {"adsorbate O": [0.0, -0.4], "surface Ru": [-1.82, -1.18]}}, "dipole_of_the_free_adsorbate_debye": 0.0, "work_function_clean_and_covered_eV": [4.83, 5.19], "d_band_centre_of_the_clean_site_from_the_fermi_level_eV": {"Ru": -0.92}, "moments_muB": {"free_adsorbate": 2.0, "clean_slab": -0.11, "slab_with_the_adsorbate": 1.67, "of_which_on_the_adsorbate_by_hirshfeld": 0.02, "largest_on_an_atom_of_the_slab": {"Ru": 0.3}}, "vibrations": {"about": "Harmonic and unscaled. The slab is fixed but for atoms bonded to the adsorbate (unless 6.5 or more times as heavy as their partner), so some modes are partly the slab's. The zero-point change is with all of it fixed. The adsorbed list has only modes with over 12% of their kinetic energy on the adsorbate. Modes against the surface are rough, and those under 100 cm⁻¹ aren't listed.", "free_per_cm": [1627], "adsorbed_per_cm": [761, 509, 507, 324, 267, 143, 105], "change_of_zero_point_energy_on_adsorption_eV": 0.05}, "structure": {"about": "In Å, from the slab's nearest atom, with z along the outward normal.", "cell_ang": [[11.907, 0.0, 0.0], [-5.954, 8.42, 0.0], [0.0, 0.0, 23.0]], "adsorbate": ["O -2.12 0.01 1.78", "O -0.74 0.00 1.78"], "nearest_atoms_of_the_slab": ["Ru 0.00 0.00 0.00", "Ru -2.85 0.01 0.00", "Al -1.43 -2.18 -0.23", "Al -1.42 2.19 -0.23", "Al 1.54 2.11 -0.18", "Al -4.40 2.11 -0.18", "Al -4.39 -2.10 -0.18", "Al 1.54 -2.10 -0.18", "Al -1.43 0.01 -2.21", "Ru 2.99 0.01 -0.18"]}}, "as_the_other_functionals_relaxed_it": {"rev-vdW-DF2": {"lattice_longer_by_percent": 0.5, "bond_from_its_O_to_Ru_ang": 1.95}, "vdW-DF2": {"lattice_longer_by_percent": 2.7, "bond_from_its_O_to_Ru_ang": 1.97}, "RPBE": {"lattice_longer_by_percent": 1.5, "bond_from_its_O_to_Ru_ang": 1.96}}, "orbital_levels_from_the_vacuum_eV": {"about": "An empty level within 1.2 eV of the vacuum is left out.", "r²SCAN+rVV10": {"free_adsorbate": {"highest_filled": -7.38, "lowest_empty": -3.94}}}, "runs_below": "They are those on the slab with its adsorbate, and any that ran out of memory. The references' had like inputs, and are left out with their warnings. The first steps were stopped after six on purpose, which the DFT code can call a failure.", "run_times": ["relaxations with a learned potential, and not DFT (66 atoms): 25 s on one shared H100.", "search for poses with the learned potential PET-MAD-S 1.6.0 and D3 (66 atoms): 412 s on 16 vCPUs (AMD EPYC).", "r²SCAN+rVV10 first steps from several poses in the DFT code, 5 runs (66 atoms): 515 to 1,661 s each on 8 vCPUs (AMD EPYC).", "r²SCAN+rVV10 relaxation (66 atoms): 425 s on 8 vCPUs (AMD EPYC).", "r²SCAN+rVV10 forces at displaced structures, for vibrations, in the DFT code (66 atoms): 1,989 s on 8 vCPUs (AMD EPYC).", "run in the DFT code that needed more memory, 2 runs: 864 to 1,207 s each on 8 vCPUs (AMD EPYC).", "r²SCAN+rVV10 single point (66 atoms): 712 s on 16 vCPUs (AMD EPYC).", "r²SCAN+rVV10 single point (66 atoms): 878 s on 8 vCPUs (AMD EPYC).", "rev-vdW-DF2 relaxation, 2 runs (66 atoms): 110 to 165 s each on 8 vCPUs (AMD EPYC).", "rev-vdW-DF2 single point, 2 runs (66 atoms): 55 to 70 s each on 8 vCPUs (AMD EPYC).", "vdW-DF2 relaxation, 2 runs (66 atoms): 222 to 241 s each on 8 vCPUs (AMD EPYC).", "vdW-DF2 single point, 2 runs (66 atoms): 76 to 83 s each on 8 vCPUs (AMD EPYC).", "RPBE relaxation, 2 runs (66 atoms): 113 to 116 s each on 8 vCPUs (AMD EPYC).", "RPBE single point, 2 runs (66 atoms): 29 to 61 s each on 8 vCPUs (AMD EPYC)."]}